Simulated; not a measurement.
{"formula": "Hf2Ni3AgAl2", "space_group": "P3m1", "property": "relaxed structure and formation energy", "method": {"name": "r²SCAN", "program": "dft", "known_error": "On alloys and other crystals with few anions or none in our tests, it missed measured formation enthalpies by 0.05 eV per atom and volumes by 1.5% on average. Its competing phases and elements may have used any of our builds. Put on one zero, their energies agreed within 0.13 meV per atom in nine of ten, but about one magnetic run in fifty ended in another state."}, "notes": ["A learned potential took the relaxation's first steps, and DFT finished it. No distortion of lower symmetry was looked for, except any that an order of spins or orbitals brings, so the crystal may be unstable against one.", "The values with spin–orbit coupling rest on a further run, with no atom moved. All the others leave it out.", "The hull is built from a list of measured and predicted phases of these elements, in the same method. Most of those were relaxed by a learned potential and then loosely by DFT, which in a few left the potential's cell as it was.", "In our tests the cohesive energies of 22 transition metals missed by 0.4 eV per atom on average, and a compound carries its elements' errors in proportion.", "The states at the Fermi level are averaged over about 0.1 eV.", "A label such as Hf1 counts that element's sites, in the structure's order.", "The formation energy is relative to hcp Hf, ferromagnetic fcc Ni, fcc Ag and fcc Al.", "Our list of phases has no other structure of this formula, so none was compared."], "values": {"formation_energy_eV_per_atom": -0.498, "energy_above_hull_meV_per_atom": 81, "cohesive_energy_eV_per_atom": 5.09, "band_gap_eV": 0.0, "states_at_fermi_level_per_eV_per_atom": 0.26, "unenhanced_sommerfeld_coefficient_mJ_per_K2_per_mol_of_atoms": 0.61, "density_g_per_cm3": 9.49, "volume_Å3_per_atom": 15.19, "magnetic_order": "none", "formation_energy_with_spin_orbit_eV_per_atom": -0.501, "band_gap_with_spin_orbit_eV": 0.0, "states_at_fermi_level_with_spin_orbit_per_eV_per_atom": 0.26, "dimensions_of_bonding": 3, "is_polar": true, "nearest_neighbours_Å": {"Ni–Al": 2.42, "Hf–Ni": 2.56, "Ag–Al": 2.61}, "neighbours": {"Hf1": "5 Ni (1 at 2.56, 3 at 2.68 and 1 at 2.94 Å), 3 Ag at 2.82 Å and 3 Al at 3.07 Å", "Hf2": "7 Ni (1 at 2.61, 3 at 2.70 and 3 at 2.78 Å), 1 Ag at 2.86 Å and 6 Al (3 at 3.00 and 3 at 3.05 Å)", "Ni1": "3 Al at 2.48 Å, 4 Hf (1 at 2.56 and 3 at 2.70 Å) and 4 Ni (1 at 2.68 and 3 at 2.75 Å)", "Ni2": "3 Al at 2.42 Å, 1 Ni at 2.68 Å, 4 Hf (3 at 2.78 and 1 at 2.94 Å) and 3 Ag at 2.79 Å", "Ni3": "3 Al at 2.50 Å, 4 Hf (1 at 2.61 and 3 at 2.68 Å), 1 Ag at 2.71 Å and 3 Ni at 2.75 Å", "Ag": "3 Al at 2.61 Å, 4 Ni (1 at 2.71 and 3 at 2.79 Å) and 4 Hf (3 at 2.82 and 1 at 2.86 Å)", "Al1": "6 Ni (3 at 2.48 and 3 at 2.50 Å) and 6 Hf (3 at 3.05 and 3 at 3.07 Å)", "Al2": "3 Ni at 2.42 Å, 3 Ag at 2.61 Å and 3 Hf at 3.00 Å"}, "shortest_distances_of_other_pairs_Å": {"Al–Al": 3.7}, "lowest_mixture_of_other_formulas": [{"formula": "Ni2HfAl", "space_group": "P6_3/mmc", "share_of_atoms": 0.5, "formation_energy_eV_per_atom": -0.653, "structure_is_from": "Alexandria"}, {"formula": "HfNiAl", "space_group": "P-62m", "share_of_atoms": 0.375, "formation_energy_eV_per_atom": -0.674, "structure_is_from": "the Materials Project"}, {"formula": "Ag", "share_of_atoms": 0.125}], "energy_above_that_mixture_meV_per_atom": 81}, "structure": {"cell": {"a": 4.141, "c": 8.185}, "sites": [["Hf", "1a", 0, 0, 0], ["Hf", "1b", "1/3", "2/3", 0.4666], ["Ni", "1a", 0, 0, 0.313], ["Ni", "1a", 0, 0, 0.6403], ["Ni", "1b", "1/3", "2/3", 0.1473], ["Ag", "1b", "1/3", "2/3", 0.8166], ["Al", "1c", "2/3", "1/3", 0.2346], ["Al", "1c", "2/3", "1/3", 0.6871]], "relaxed_in": "r²SCAN", "before_relaxation": {"source": "a calculated one from the Open Quantum Materials Database", "space_group": "P3m1", "cell": {"a": 4.161, "c": 8.173}, "sites": [["Hf", "1a", 0, 0, 0], ["Hf", "1b", "1/3", "2/3", 0.4674], ["Ni", "1a", 0, 0, 0.314], ["Ni", "1a", 0, 0, 0.6393], ["Ni", "1b", "1/3", "2/3", 0.148], ["Ag", "1b", "1/3", "2/3", 0.8185], ["Al", "1c", "2/3", "1/3", 0.2344], ["Al", "1c", "2/3", "1/3", 0.6871]]}}, "notes_on_the_results": {"notes": ["No lower state came from starting with parallel spins."]}, "run_times": {"relaxation_and_ground_state": ["The learned potential PET-OMat, first guess at the structure, which DFT may not use (8 atoms): 7 s on 4 vCPUs (Intel Xeon).", "r²SCAN single point, 5 runs (8 atoms): from 13 s (375 k-points, light settings) to 27 s (882 k-points) on 4 vCPUs (AMD EPYC), summing to 97 s.", "r²SCAN relaxation (8 atoms, 405 k-points, 5 steps): 8 s on 16 vCPUs (AMD EPYC).", "r²SCAN single point with band energies (8 atoms, 450 k-points, bands at 212 k-points): 13 s on 16 vCPUs (AMD EPYC).", "r²SCAN single point with density of states (8 atoms, 196 k-points, 1,568-point k-mesh for the density of states): 24 s on 4 vCPUs (Intel Xeon).", "r²SCAN+SOC single point with density of states (8 atoms, 196 k-points, 1,568-point k-mesh for the density of states): 24 s on 16 vCPUs (AMD EPYC).", "Together these used 21 vCPU-minutes."]}}